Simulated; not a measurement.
{"formula": "BaZrO3", "space_group": "I4/mcm", "property": "core-level binding energy in X-ray photoemission", "of": {"line": "O 1s"}, "method": {"name": "HSE06 without the valence electrons' spin–orbit coupling, with a core electron taken out of one atom in a supercell of 40 atoms, and the valence electrons relaxed (ΔSCF)", "program": "dft", "known_error": "In our tests without moments, this calculation in HSE06 missed 25 measured lines of B to Ti by 0.45 eV on average, mostly on the low side."}, "notes": ["The hole leaves the supercell charged. The DFT code adds 0.54 eV for its periodic images, with the electrons' permittivity of 4.5 that it gives in r²SCAN.", "Counted from the valence band's top, an energy tells as much of that top as of the atom's charge, and a spectrum that is counted from the Fermi level would lie higher.", "The sites of O are numbered as the structure lists them, and a value without a site is the mean over its atoms.", "The energies are the calculation's own, with no measured line to set their scale. In the supercell, the DFT code's search for a lower state of the electrons was off. Satellites, vibrations and surfaces are left out.", "The remaining notes are on the crystal's structure and ground state.", "The gap in r²SCAN is typically 20 to 30% too narrow, by our tests."], "values": {"binding_energy_from_the_valence_band_top_eV": 526.16, "binding_energy_from_the_valence_band_top_by_site_eV": {"O1": 526.15, "O2": 526.16}, "counted_from": "the valence band's top"}, "structure": {"cell": {"a": 5.945, "c": 8.412}, "sites": [["Ba", "4b", 0, 0.5, 0.25], ["Zr", "4c", 0, 0, 0], ["O", "4a", 0, 0, 0.25], ["O", "8h", 0.2428, 0.7428, 0]], "relaxed_in": "r²SCAN", "starting_structure": "a calculated one from the Materials Project"}, "ground_state": {"method": "r²SCAN", "program": "dft", "energy_above_hull_meV_per_atom": 0, "magnetic_order": "none"}, "notes_on_the_results": {"notes": ["The same calculation in plain r²SCAN gives a mean of 527.54 eV. Part of that difference is the core's own, and alike in all of the element's crystals."]}, "run_times": {"this_property": ["HSE06 single point (10 atoms, 32 k-points): 26 s on 16 vCPUs (Intel Xeon).", "r²SCAN DFPT permittivity and Born charges with their ground state (10 atoms, 75 k-points, 144-point k-mesh for the field's response in a reduced basis): 3.9 min on 4 vCPUs (Intel Xeon).", "pydefect, image-charge correction: 2 s on 4 vCPUs (AMD EPYC).", "HSE06 ΔSCF core-level binding energy from a ground state and a spin-polarised core-hole run, 2 runs (40 atoms, 8 k-points): 5.5 to 9.6 min each on 16 vCPUs.", "r²SCAN single point (10 atoms, 32 k-points): 2 s on 4 vCPUs (Intel Xeon).", "r²SCAN ΔSCF core-level binding energy from a ground state and a spin-polarised core-hole run, 2 runs (40 atoms, 8 k-points): 30 to 37 s each on 16 vCPUs (Intel Xeon).", "Together these used 4.7 vCPU-hours."]}}